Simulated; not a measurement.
{"material": "amorphous W₆₂Ni₃₈", "family": "amorphous metals", "design": {"base": "W", "second": "Ni", "second_percent": 38, "third": null, "third_percent": 0, "fourth": null, "fourth_percent": 0}, "nominal_atomic_percent": {"Ni": 38.0, "W": 62.0}, "method": "One cell of this glass, which learned potentials quenched from the melt and DFT then relaxed. One cell's values scatter about the glass's. So fast a quench leaves more disorder than a real glass has, and the composition may really crystallise or unmix. VASP then calculated the cells in r²SCAN at one k-point, without spin. A cell counts as relaxed if no force is over 0.15 eV/Å. For the moduli, our DFT code relaxed the atoms of this cell further, to a tolerance of 0.01 eV/Å, in r²SCAN at one k-point, at VASP's volume and with spin treated as in VASP. No atom moved by more than 0.02 Å. Our DFT code then relaxed the atoms again under each of six strains, at ±1%. A cell gives no moduli if an atom then moves by over 0.15 Å. One k-point is coarse for a metal, so a finer mesh could move the moduli either way. The moduli are Voigt's averages, an upper bound. Neighbours are counted within the mean of their solid-angle shells, and their means are over the atoms. The mean bond length averages each kind of bond's median. The formation energy is from the elements' crystals and molecules, whose runs had their own cutoff and k-meshes, with no correction.", "check_against_measurements": {"summary": "Against measurements on amorphous metals, this method's mean error, and its root-mean-square error in a change, were: density 3% high and 9% (31 cases); Young's modulus 9% low and 17% (58 cases, and 2 with no value). Over amorphous materials of all sorts, they were 1% high and 2% for 50 bond lengths, and 1% high and 13% for 53 coordination numbers. No formation energy or thermal conductivity was compared. Magnetisations were compared almost only for alloys rich in Fe, Co and Ni. The spins start parallel, so a dilute alloy can keep a moment here and really be no ferromagnet, as Co₄₅Y₅₅ did, with 0.12 T. Moduli for which DFT relaxed the atoms under strain, as here, weren't compared with measurements. In those that were, a learned potential proposed how the atoms shift, which relaxes them less fully, and so gives stiffer values. So this record's method is probably further below measured moduli, on average, than that comparison shows.", "properties": {"density": {"bar": "missed, with an error in a change of 9%, against a bar of 5.5% and 80% for predicting no change", "least_change_taken_as_resolved": "10%"}, "Young's modulus": {"bar": "unchecked", "least_change_taken_as_resolved": "22%"}}}, "atoms_in_the_cell": {"Ni": 38, "W": 62}, "density_g_per_cm3": 16.108, "youngs_modulus_gpa": 167.594, "mean_coordination": 12.48, "mean_bond_length_angstrom": 2.724, "formation_energy_ev_per_atom": 0.259, "bulk_modulus_gpa": 271.836, "shear_modulus_gpa": 59.973, "failures": [], "structure_from_the_learned_potential": {"cubic_cell_side_angstrom": 11.206, "positions_angstrom": {"Ni": [[0.155, 8.699, 0.022], [9.608, 1.908, 2.157], [5.867, 2.482, 6.738], [3.506, 2.759, 6.209], [2.08, 9.899, 3.331], [1.499, 8.744, 8.967], [7.728, 0.6, 1.618], [9.823, 4.263, 6.29], [5.549, 9.237, 6.94], [7.213, 1.668, 8.523], [8.856, 3.709, 8.544], [8.19, 6.2, 0.796], [3.914, 8.443, 8.359], [0.476, 5.87, 5.896], [4.694, 4.712, 7.016], [10.041, 2.706, 4.246], [11.187, 10.962, 10.072], [2.487, 9.374, 6.66], [0.273, 8.132, 6.77], [11.14, 9.398, 2.566], [0.653, 3.265, 2.439], [10.295, 6.341, 10.718], [6.263, 4.09, 8.946], [7.499, 2.983, 1.694], [6.264, 7.586, 1.102], [1.914, 1.57, 7.424], [6.215, 5.876, 10.652], [0.44, 10.005, 5.031], [4.166, 7.472, 6.033], [0.963, 5.279, 0.94], [0.28, 1.667, 0.705], [6.055, 8.165, 3.279], [2.556, 4.145, 10.653], [10.072, 5.314, 4.196], [2.605, 2.253, 1.186], [10.922, 1.002, 5.814], [3.524, 0.398, 2.68], [7.462, 1.719, 3.901]], "W": [[7.977, 4.114, 10.831], [9.25, 11.095, 3.97], [10.418, 7.044, 1.906], [8.128, 6.618, 3.28], [9.346, 0.494, 8.162], [0.626, 0.799, 3.142], [4.066, 0.628, 0.105], [3.198, 4.557, 2.076], [6.138, 6.264, 5.044], [8.067, 10.767, 10.337], [2.967, 5.129, 5.26], [6.094, 6.838, 7.674], [2.75, 10.905, 9.181], [2.288, 6.801, 7.489], [4.946, 3.727, 0.085], [8.281, 6.285, 9.016], [9.422, 1.939, 10.565], [6.932, 0.04, 6.195], [8.987, 6.823, 6.479], [4.968, 1.23, 4.718], [10.198, 8.582, 8.91], [1.106, 5.57, 3.431], [7.454, 8.714, 5.19], [6.359, 10.676, 3.379], [2.014, 4.171, 7.997], [5.593, 10.833, 9.081], [1.753, 10.626, 0.819], [5.29, 3.894, 4.439], [11.12, 3.938, 10.305], [4.144, 2.491, 8.819], [10.02, 10.876, 1.085], [7.936, 4.124, 4.112], [4.016, 6.732, 3.406], [1.916, 7.837, 4.64], [6.03, 8.274, 9.877], [3.91, 6.485, 0.515], [4.306, 9.658, 4.739], [10.244, 7.937, 4.414], [7.783, 9.087, 8.099], [8.376, 9.157, 2.326], [9.543, 9.818, 6.318], [6.114, 5.217, 2.107], [6.096, 10.1, 0.696], [0.912, 3.227, 5.46], [9.775, 4.379, 1.695], [4.09, 5.679, 9.22], [6.451, 1.7, 10.821], [1.541, 6.511, 10.099], [2.313, 0.497, 5.188], [4.174, 0.266, 7.026], [1.636, 1.867, 9.955], [0.573, 10.669, 7.574], [4.057, 9.214, 2.021], [10.801, 5.66, 8.213], [8.633, 8.331, 11.008], [2.764, 2.659, 3.734], [10.964, 2.589, 7.968], [3.511, 8.862, 10.718], [7.303, 4.521, 6.733], [1.811, 7.733, 1.809], [5.195, 2.209, 2.242], [8.571, 2.093, 6.18]]}}, "structure_relaxed_by_dft": {"cubic_cell_side_angstrom": 11.2, "positions_angstrom": {"Ni": [[0.246, 8.771, 11.103], [9.608, 1.893, 2.158], [5.86, 2.532, 6.732], [3.52, 2.753, 6.233], [2.069, 9.965, 3.283], [1.576, 8.713, 8.913], [7.752, 0.574, 1.606], [9.816, 4.202, 6.408], [5.54, 9.171, 6.897], [7.157, 1.702, 8.487], [8.795, 3.683, 8.589], [8.052, 6.467, 0.81], [3.982, 8.36, 8.415], [0.487, 5.839, 5.971], [4.632, 4.772, 7.008], [9.986, 2.648, 4.265], [11.141, 11.13, 9.967], [2.58, 9.344, 6.696], [0.374, 8.123, 6.717], [11.106, 9.42, 2.556], [0.592, 3.318, 2.503], [10.195, 6.267, 10.729], [6.256, 4.095, 8.927], [7.516, 2.957, 1.651], [5.879, 7.646, 0.981], [1.903, 1.579, 7.399], [6.175, 5.967, 10.512], [0.449, 10.001, 4.964], [4.191, 7.369, 6.031], [1.048, 5.337, 0.986], [0.259, 1.669, 0.715], [6.099, 8.041, 3.227], [2.533, 4.107, 10.721], [10.046, 5.155, 4.342], [2.546, 2.216, 1.24], [10.896, 0.979, 5.816], [3.675, 0.378, 2.674], [7.546, 1.598, 3.863]], "W": [[7.985, 4.285, 10.861], [9.263, 10.986, 3.958], [10.42, 7.092, 1.823], [8.232, 6.537, 3.33], [9.265, 0.445, 8.117], [0.582, 0.827, 3.15], [4.067, 0.715, 0.083], [3.151, 4.483, 2.172], [6.233, 6.307, 5.062], [7.996, 10.867, 10.337], [2.858, 5.051, 5.232], [6.07, 6.844, 7.729], [2.743, 10.868, 9.181], [2.337, 6.749, 7.482], [4.997, 3.831, 0.107], [8.321, 6.297, 8.976], [9.369, 1.982, 10.627], [6.908, 0.015, 6.198], [9.045, 6.809, 6.507], [5.031, 1.264, 4.728], [10.266, 8.463, 8.809], [1.004, 5.71, 3.448], [7.52, 8.696, 5.124], [6.377, 10.621, 3.374], [1.992, 4.112, 8.083], [5.599, 10.866, 9.063], [1.74, 10.677, 0.777], [5.185, 3.997, 4.493], [11.141, 3.936, 10.431], [4.159, 2.48, 8.819], [10.025, 10.839, 1.014], [7.813, 3.997, 3.989], [4.008, 6.666, 3.434], [1.987, 7.859, 4.616], [6.154, 8.379, 9.855], [3.741, 6.392, 0.577], [4.362, 9.597, 4.725], [10.309, 7.841, 4.4], [7.821, 9.106, 8.041], [8.336, 9.082, 2.292], [9.627, 9.758, 6.292], [6.131, 5.286, 2.116], [6.023, 10.187, 0.692], [0.874, 3.203, 5.489], [9.685, 4.479, 1.708], [4.022, 5.57, 9.265], [6.442, 1.771, 10.789], [1.485, 6.506, 10.059], [2.338, 0.435, 5.214], [4.158, 0.241, 7.019], [1.696, 1.857, 9.971], [0.598, 10.615, 7.543], [4.045, 9.155, 2.095], [10.84, 5.446, 8.278], [8.822, 8.487, 10.915], [2.724, 2.566, 3.774], [10.912, 2.445, 8.096], [3.6, 8.843, 10.761], [7.316, 4.564, 6.714], [1.769, 7.857, 1.761], [5.19, 2.346, 2.295], [8.534, 2.086, 6.168]]}}, "run_times": ["tight r²SCAN relaxation in our DFT code, 6 runs (100 atoms): 31 to 138 s each on 16 vCPUs (AMD EPYC, Intel Xeon).", "r²SCAN relaxations in our DFT code at a strain of each sign, 27 runs (100 atoms): 58 to 494 s each on 16 vCPUs (AMD EPYC, Intel Xeon)."]}